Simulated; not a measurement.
{"formula": "FeCo4Ga", "space_group": "C2/m", "property": "magnetic ground state among collinear orders", "method": {"name": "r²SCAN", "program": "dft", "known_error": "On metals of V to Ni other than oxides and halides in our tests, it told rightly whether a magnet has a net moment or is an antiferromagnet in 82 of 96, made strong magnets' net moments 14% too large on average, and gave moments to 13 of 22 that have no magnetic order. Its competing phases and elements may have used one too. Put on one zero, their energies agreed within 0.13 meV per atom in nine of ten, but about one magnetic run in fifty ended in another state."}, "notes": ["The moments are spins alone, and a site's is that within a sphere whose radius is about 0.4 of its atom's shortest bond.", "A label such as Co1 counts that element's sites, in the structure's order.", "Moments that are too large can reverse the polarisation's sign, as they do in iron.", "r²SCAN puts the magnetic metals Cr, Fe and Co too low in energy beside many of their compounds, so one that has been made can seem unstable, most of all where that element is among its competing phases.", "In our tests r²SCAN made most magnetic metals' net moments too large, a few by over half. A weak moment can be several times too large, and even a large one may not be real."], "caution": "Some of these results are doubtful; see the notes after them.", "structure": {"cell": {"a": 8.962, "b": 2.889, "c": 5.592, "beta": 107.95}, "sites": [["Fe", "2a", 0, 0, 0], ["Co", "4i", 0.3296, 0, 0.1577], ["Co", "4i", 0.3293, 0, 0.6694], ["Ga", "2c", 0, 0, 0.5]], "relaxed_in": "r²SCAN", "starting_structure": "a calculated one from the Alexandria database"}, "values": {"magnetic_order": "ferromagnetic", "kind_of_order_is_decided_in_this_method": true, "net_moment_μB_per_formula_unit": 9.86, "magnetisation_T": 1.67, "site_moments_μB": {"Fe": 3.01, "Co1": 1.9, "Co2": 1.83, "Ga": -0.06}, "spin_polarisation_at_fermi_level_percent": -57, "list_of_orders": [{"order": "parallel spins", "energy_meV_per_magnetic_atom": 0}, {"order": "spins opposed in none of the Co1–Co1 pairs at 2.38 Å, none of the Co1–Co2 pairs at 2.43 Å and all of the Co2–Co2 pairs at 2.46 Å", "energy_meV_per_magnetic_atom": 57}, {"order": "spins opposed in half of the Co1–Co1 pairs at 2.38 Å, none of the Co1–Co2 pairs at 2.43 Å and half of the Co2–Co2 pairs at 2.46 Å", "energy_meV_per_magnetic_atom": 155}, {"order": "spins opposed in all of the Co1–Co1 pairs at 2.38 Å, all of the Co1–Co2 pairs at 2.43 Å and none of the Co2–Co2 pairs at 2.46 Å", "energy_meV_per_magnetic_atom": 194}, {"order": "Co opposed to Fe", "energy_meV_per_magnetic_atom": 328}]}, "ground_state": {"method": "r²SCAN", "program": "dft", "energy_above_hull_meV_per_atom": 55}, "notes_on_the_results": {"notes": ["By their coarse meshes of k-points, the list's energies can be several meV off.", "The polarisation is averaged over about 0.1 eV, and is negative since it favours the minority spin.", "This is the lowest state found from 25 collinear starts. The list's distances and energies, per Fe or Co atom, are from rougher runs with fewer k-points, on the structure relaxed from parallel spins. With the two compared states relaxed and with the full k-points, the best other state lies 52 meV per Fe or Co atom higher. The list leaves out further states, from +239 up."]}}